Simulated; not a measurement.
{"step": "Al(CH3CH(CH2)CH3)(N(CH3)2)* → Al(CH3CH(CH2)CH3)* + N(CH3)2*", "abbreviations": {"CH3CH(CH2)CH3": "isobutyl, C4H9"}, "face": "D0₂₃-ZrAl₃(110)", "about": "Part of a network of reactions for the thermal atomic layer deposition of ZrAl3 on itself. The slab was cut from the crystal at rev-vdW-DF2's lattice (a = 4.007, c = 17.296 Å), and is 8.6 Å thick, with its lowest 57% of atoms held and Al outermost. In rev-vdW-DF2 it had the lowest surface energy of 26 endings of 5 low-index faces that aren't polar, each in its smallest cell, at chemical potentials midway between those of the film's equilibria with its two neighbouring solids. In rev-vdW-DF2's tests of this slab with Cl, CO and an adatom, a finer k-mesh than the energies' moved an energy of adsorption by up to 0.03 eV (1.9%), a wider cell (where the site was the same) by 0.01 eV (0.7%), and more held layers by 0.05 eV (3.6%), where the percentages are of those energies' mean size. The film is taken to be this form of the crystal, though it may grow in another, or be amorphous.", "method": "Plane-wave PAW DFT in our DFT code. rev-vdW-DF2 made the structures and vibrations, from starts that learned potentials proposed, and r²SCAN+rVV10, optB88-vdW and RPBE are single points on those structures. optB88-vdW is close kin to rev-vdW-DF2, so their agreement shows little, and RPBE has no dispersion, so it binds large fragments too weakly. A star marks what is adsorbed. Each fragment is alone in its cell on a clean face, where a film that grows is crowded and rough. Energies are electronic, with no zero-point energy unless they say so. The slab is Al66Zr18, with its lowest 48 atoms held, in a cell of 1.47 nm² by 27.5 Å, with a dipole correction. Its k-mesh is 2×2 shifted for structures and 3×3 shifted for energies, which are extrapolated from a Gaussian smearing of 0.2 eV. Each energy had a search for lower electronic states. rev-vdW-DF2's also tested for a magnet, and the other methods have spin only where it found one. Wavenumbers are with the slab held still, so by the reduced mass the stretch of a bond to one of its atoms is too low, by up to about half where that atom is much the lighter. Reactants and products are each at their lowest found, and apart, from runs that aren't among those timed here. Atoms count as bonded within 1.22 times the sum of their covalent radii plus 0.1 Å, and hollows of different stacking aren't told apart.", "search": "The learned potential PET-MAD began 18 scans and 40 guesses with the bonds half made, and refined the lowest, which it also tried at 24 other places. Another learned potential climbed from 32 copies of the lowest tops. DFT tried 4 of the lowest paths, and a lower one may exist. Moves between sites and conformers are taken to be faster than the step. One calculator jumped between all these structures, which is the likely cause of any warning on its trajectory's energy.", "known_errors": ["Against 15 barriers of small molecules on Ru, Rh, Ir and NiAl, derived from measurements (three are those of functionals that match molecular beams, one of them RPBE), the mean absolute error was 0.41 eV (46% of the mean size) in rev-vdW-DF2, 0.50 (55%) in r²SCAN+rVV10, 0.35 (39%) in optB88-vdW and 0.16 (18%) in RPBE. On average rev-vdW-DF2 put the 7 from the gas 0.56 eV (77%) too low, the 5 splittings on the surface 0.29 eV (31%) too low and the 3 recombinations 0.28 eV (22%) too high. In rev-vdW-DF2, 29 differences between them of over 0.2 eV (0.87 on average) were 58% off, and 86% had the right sign. So rev-vdW-DF2 missed our pass mark (0.2 eV and 25%, with differences under 50% off and 85% right in sign). RPBE met it. Trends between faces are barely tested. No measured case had a halogen, a precursor or a large ligand, or was on Mo or a silicide.", "In all 26 whole reactions that were checked against tabulated enthalpies (of metal halides, carbonyls and RuO₄), all four methods put the way from the gaseous precursor to the film too far uphill, by a mean 1.6 to 1.9 eV a molecule (47% to 57% of the mean size). Their spread doesn't show this error, and how it's shared among the steps is unknown.", "A random 162 steps were searched again on PET-MAD alone, about three times as hard and from another seed. In rev-vdW-DF2 its top was over 0.1 eV lower (about 14% of a typical barrier) in 24, and that much higher in 11. Only 10 of the lower ones were converged saddles that lead to the products, and those were at most 0.5 eV lower.", "As a test of the program alone, VASP made r²SCAN+rVV10 single points on the same structures for 1099 steps of smaller fragments without spin. Its barriers differed from our DFT code's by a mean 0.004 eV (0.6% of their mean size), and by at most 0.03."], "outcome": "The top is a saddle that was converged on DFT's forces, with a negative curvature along its mode. DFT relaxations from its two sides gave the structures before and after it. Those could stop at 0.05 eV/Å, so either may be a shelf and no true minimum.", "top_above_the_reactants_eV": {"rev-vdW-DF2": 0.74, "r²SCAN+rVV10": 0.79, "optB88-vdW": 0.74, "RPBE": 0.6, "range": "0.19 eV, 26% of their mean size (0.05 eV without RPBE)"}, "reaction_energy_eV": {"rev-vdW-DF2": -0.02, "r²SCAN+rVV10": -0.03, "optB88-vdW": 0.03, "RPBE": -0.19, "range": "0.22 eV, of values near zero (0.06 eV without RPBE)", "signs": "too near zero to tell"}, "rates": {"about": "By transition-state theory, at kT/h over the highest in free energy of the top and the two sides, with no tunnelling, diffusion or count of equivalent paths. Where two fragments meet, a constant is per site, and is to be multiplied by both coverages. The adsorbate's atoms vibrate harmonically on a rigid slab, with imaginary modes and those under 50 cm⁻¹ raised to that, which understates the entropy of what is loosely bound.", "°C": [200, 300, 400], "forward": {"rev-vdW-DF2_zero_point_change_to_the_top_eV": -0.05, "rev-vdW-DF2_prefactor_over_the_top_at_300_°C_per_s": "2.1e+13", "log10_rate_constant_per_s": {"rev-vdW-DF2": [5.9, 7.2, 8.2], "r²SCAN+rVV10": [5.3, 6.8, 7.8], "optB88-vdW": [5.8, 7.2, 8.1], "RPBE": [7.4, 8.5, 9.2], "range": [2.1, 1.7, 1.4], "range_without_RPBE": [0.6, 0.4, 0.4]}}, "backward": {"rev-vdW-DF2_zero_point_change_to_the_top_eV": -0.04, "rev-vdW-DF2_prefactor_over_the_top_at_300_°C_per_s": "8.9e+12", "log10_rate_constant_per_s": {"rev-vdW-DF2": [5.2, 6.6, 7.6], "r²SCAN+rVV10": [4.5, 6.0, 7.1], "optB88-vdW": [5.7, 7.0, 7.9], "RPBE": [4.9, 6.3, 7.3], "range": [1.2, 1.0, 0.8], "range_without_RPBE": [1.2, 1.0, 0.8]}}}, "in_rev-vdW-DF2": {"apart": {"Al(CH3CH(CH2)CH3)(N(CH3)2)*": "Al to 4 Al and 1 Zr; N to 1 Al", "Al(CH3CH(CH2)CH3)*": "Al to 4 Al and 1 Zr", "N(CH3)2*": "N to 2 Al"}, "along_the_path": {"before": {"eV_against_the_top_on_the_structures_mesh": -0.54, "parting_Al1–N19_Å": 2.03, "bonded": "Al to 2 Al and 1 Zr; N to 1 Al"}, "top": {"eV_against_the_top_on_the_structures_mesh": 0.0, "parting_Al1–N19_Å": 3.11, "bonded": "Al to 3 Al and 1 Zr; N to 1 Al"}, "after": {"eV_against_the_top_on_the_structures_mesh": -0.76, "parting_Al1–N19_Å": 4.08, "bonded": "Al to 3 Al and 1 Zr; N to 2 Al"}}, "at_the_top": {"bonds_to_the_slab_Å": {"Al1–Zr(s)": [2.72], "Al1–Al(s)": [2.82, 2.92, 2.95], "N19–Al(s)": [1.86]}, "own_bonds_Å": {"Al1–C2": 1.99, "C2–C5": 1.54, "C5–C7": 1.53, "C5–C11": 1.53, "C15–N19": 1.46, "N19–C20": 1.45}, "bader_charge_e": -0.84, "bader_charges_e": {"Al1": 0.67, "C2": -0.68, "C5": 0.09, "C7": 0.01, "C11": 0.02, "C15": 0.33, "N19": -1.38, "C20": 0.33}, "work_function_eV": {"clean": 4.21, "with_it": 3.87}, "d_band_centre_of_the_bonded_atoms_when_clean_eV": 1.24, "largest_move_of_a_slab_atom_Å": 0.19, "wavenumbers_cm-1": "105i 35 55 62 66 72 98 120 137 146 165 210 221 232 241 268 269 289 346 364 481 490 577 634 791 890 938 939 948 999 1004 1042 1069 1112 1138 1148 1161 1181 1227 1285 1313 1345 1361 1385 1388 1409 1410 1418 1424 1431 1435 1441 1448 1462 2832 2847 2868 2880 2886 2887 2896 2902 2942 2960 2963 2968 2984 2996 2999", "structure_Å": "Al1 0.00 0.00 1.22; C2 -0.29 -0.01 3.19; H3 0.04 0.98 3.56; H4 0.45 -0.74 3.58; C5 -1.68 -0.34 3.76; H6 -1.58 -0.41 4.86; C7 -2.19 -1.69 3.26; H8 -1.48 -2.50 3.48; H9 -3.16 -1.95 3.72; H10 -2.34 -1.68 2.16; C11 -2.69 0.77 3.47; H12 -2.87 0.88 2.38; H13 -2.33 1.75 3.84; H14 -3.66 0.56 3.94; C15 3.69 -0.83 2.83; H16 3.84 -1.80 2.33; H17 3.11 -1.00 3.76; H18 4.69 -0.45 3.14; N19 3.02 0.11 1.95; C20 2.85 1.41 2.59; H21 3.83 1.88 2.83; H22 2.30 2.10 1.94; H23 2.30 1.31 3.55; Zr(s) 0.29 0.16 -1.48; Al(s) 2.73 -0.35 0.17; Al(s) 0.82 -2.42 0.02; Al(s) -2.36 0.72 -0.34"}}, "run_times": ["a search for a fragment's poses with the learned potential PET-MAD (107 atoms): 1,036 s on 16 vCPUs (Intel Xeon).", "a search for a step's saddles with the learned potential PET-MAD (107 atoms): 703 s on 16 vCPUs (AMD EPYC).", "rev-vdW-DF2 search for a saddle and its ends in our DFT code, with the learned potential PET-MAD choosing the steps, 2 runs (107 atoms): 382 to 1,239 s each on 16 vCPUs (AMD EPYC).", "rev-vdW-DF2 relaxation of a slab in our DFT code (84 atoms): 34 s on 16 vCPUs (Intel Xeon).", "rev-vdW-DF2 single point on a slab in our DFT code, with a search for lower electronic states, 3 runs (84 to 107 atoms): 20 to 343 s each on 16 vCPUs (AMD EPYC).", "r²SCAN+rVV10 single point on a slab in our DFT code, with a search for lower electronic states, 2 runs (84 to 107 atoms): 112 to 729 s each on 16 vCPUs (AMD EPYC, Intel Xeon).", "optB88-vdW single point on a slab in our DFT code, with a search for lower electronic states, 2 runs (84 to 107 atoms): 71 to 152 s each on 16 vCPUs (AMD EPYC, Intel Xeon).", "RPBE single point on a slab in our DFT code, with a search for lower electronic states, 2 runs (84 to 107 atoms): 30 to 38 s each on 16 vCPUs (AMD EPYC).", "searches for saddles and their ends with a learned potential, and not DFT (107 atoms): 32 s on one shared H100.", "rev-vdW-DF2 force constants of an adsorbate by finite differences in our DFT code, 4 runs (107 atoms): 561 to 1,644 s each on 16 vCPUs (AMD EPYC, Intel Xeon)."]}